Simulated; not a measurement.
{"formula": "Zn2Mo3O8", "space_group": "P6_3mc", "property": "each d shell's own U and V, and the gap and moments with them", "method": {"name": "linear response for U and V, starting from the crystal as relaxed in r²SCAN+U (U = 2.7 eV on Mo)", "program": "dft", "settings": {"element": "Mo"}, "run_in": "PBEsol+U+V", "as_run": ["The DFT code calculated U and V by linear response in PBEsol, without spin and with no atom moved, and repeated that until they were self-consistent."], "by_quantity": ["band gap: PBEsol with its own U and V"], "in_general": "U, the repulsion within a d shell, and V, that with the ligands' p shells, come from their occupations' response to shifted levels, self-consistently in PBEsol, on the ground state's structure and magnetic order. A U belongs to its functional and orbitals, here the 2+ ions'. Gaps missed measured ones by 0.7 eV on average. A 3d oxide's valence top can be falsely O p, as in LiCoO₂. The DFT code calculates the states, their responses and each U and V. Our own scripts take means, gaps and orbitals' shares from its outputs, and the middle of any V that it gives only as a range.", "caveats": ["U and V are calculated, but the orbitals on which they act were chosen here partly for giving gaps nearer to some measured ones, perhaps including this crystal's."]}, "notes": ["The DFT code calculated U and V by linear response in PBEsol, without spin and with no atom moved, and repeated that until they were self-consistent."], "structure": {"cell": {"a": 5.773, "c": 9.91}, "sites": [["Zn", "2b", "1/3", "2/3", 0], ["Zn", "2b", "1/3", "2/3", 0.4318], ["Mo", "6c", 0.1454, 0.8546, 0.6982], ["O", "2a", 0, 0, 0.0554], ["O", "2b", "1/3", "2/3", 0.8039], ["O", "6c", 0.1669, 0.8331, 0.3146], ["O", "6c", 0.4882, 0.5118, 0.5831]], "relaxed_in": "r²SCAN+U (U = 2.7 eV on Mo)", "starting_structure": "a measured one from the Crystallography Open Database"}, "values": {"mean_U_by_linear_response_in_eV": 4.57, "mean_V_to_the_ligands_by_linear_response_in_eV": 0.94, "band_gap_by_PBEsol+U+V_in_eV": 2.88, "largest_moment_of_an_atom_by_PBEsol+U+V_in_μB": 0, "d_share_of_the_valence-band_top_by_PBEsol+U+V_in_%": 64}, "notes_on_the_results": {"notes": ["U: Mo 4.57 eV. V: Mo–O 0.98 eV at 1.95 Å and 0.98 eV at 2.15 Å, with 0.71 to 1.00 eV at lengths between.", "Raising the d levels of one Mo atom drives electrons out of its shell at 0.611 per eV with the potential held, and at 0.168 once the other electrons have responded. U is roughly the difference of those two rates' reciprocals.", "Occupations of the natural d orbitals, out of 1: Mo, 4.17 electrons, 0.62, 0.56, 0.34, 0.31, 0.26 of each spin.", "Band gap: U and V give 2.88 eV, the same U alone gives 2.62 eV, and plain PBEsol gives 1.67 eV.", "Within 0.3 eV of the k-mesh's band edges, the valence band is 64% Mo d and 30% O p, and the conduction band 76% Mo d and 20% O p. Here d is counted on the 2+ ions' orbitals."]}, "run_times": {"this_calculation": ["PBEsol+U+V self-consistent Hubbard parameters by DFPT with ground states and bands (26 atoms, 2×2×2 k-mesh, 18-point q-mesh): 17 min on 16 vCPUs (Intel Xeon)."]}}